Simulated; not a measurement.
{"formula": "ZnSiAs2", "space_group": "I-42d", "property": "point defect", "of": {"defect": "interstitial H"}, "method": {"name": "DD-RSH-CAM supercell at one k-point, with the atoms held where r²SCAN left them after a search in PBEsol, and corrected for its size", "program": "VASP 6.6.1, with our DFT code for the band gap and the permittivities, and pydefect 0.10.1 for the correction", "known_error": "Hydrogen's levels were 0.13 eV from measured ones on average in eight semiconductors."}, "notes": ["Charges from +1 to −1 were calculated, in a supercell of 48 atoms whose images lie 10.4 Å apart. There, at one mean-value k-point, away from Γ, VASP relaxed ten defect structures with PBEsol, and then, with r²SCAN, the best at each charge that the defect held. A relaxation stops, often at its first step in the second functional, once it is predicted to gain under 4 meV more in the first or 8 meV in the second, and that gain is counted. One that runs out of steps may have up to 50 meV left. The size correction (after Kumagai and Oba) uses a static permittivity of 12.6.", "Only its likeliest places were calculated, so a lower one may have been missed. Only the nearest neighbours are listed, so longer bonds may be left out.", "The remaining notes are on the crystal's structure and ground state.", "The gap in r²SCAN is typically 20 to 30% too narrow, by our tests."], "structure": {"cell": {"a": 5.606, "c": 10.926}, "sites": [["Zn", "4a", 0, 0, 0], ["Si", "4b", 0, 0, 0.5], ["As", "8d", 0.2628, 0.25, 0.125]], "relaxed_in": "r²SCAN", "starting_structure": "a calculated one from the Materials Project"}, "values": {"host_band_gap_eV": 1.77, "stable_charges": [1, -1], "transition_levels": [{"charges": "+1/-1", "above_valence_band_eV": 0.9, "below_conduction_band_eV": 0.87}]}, "ground_state": {"method": "r²SCAN", "program": "our DFT code", "energy_above_hull_meV_per_atom": 0, "magnetic_order": "none"}, "notes_on_the_results": {"notes": ["VASP then ran DD-RSH-CAM on three of the defect's structures and on the perfect cell, with the atoms held. Those are the states that were stable in r²SCAN or might become so, and the hybrid hasn't tested any other charge. The valence-band top is the perfect cell's highest level, moved by r²SCAN's step from its k-point to the true top, and the gap of 1.8 eV is DD-RSH-CAM's by our DFT code. DD-RSH-CAM's share of exact exchange falls from 100% at short range to 9% at long range, which is the inverse of the crystal's electronic permittivity, and is half way between at 0.4 Å.", "As the Fermi level rises through the gap, the defect's charge goes from +1 to −1. (+1/−1) lies 0.90 eV above the valence-band top and 0.87 eV below the conduction-band bottom. It takes more than one electron at once (negative U), and there the charge 0 lies 0.84 eV higher by a hydrogen-like estimate.", "Counting from the valence-band top, the study from r²SCAN's energies, in HSE06's gap of 1.8 eV, has (+1/−1) at 0.79 eV. That puts (+1/−1) 0.98 eV below HSE06's conduction-band bottom.", "At a charge of +1, it has 1 As at 1.50 Å. At a charge of −1, it has 1 Si at 1.51 Å."]}, "run_times": {"this_property": ["Our DFT code, r²SCAN DFPT permittivity and Born charges with their ground state (8 atoms, 147 k-points, 9×9×9 k-mesh for the density and further k-points of its own for the field's response): 24 s on 16 vCPUs (AMD EPYC).", "Our DFT code, RPA@r²SCAN dielectric matrix at one q-point with its ground state (8 atoms, 4 k-points, 716 empty bands, 150 eV screening cutoff): 11 s on 16 vCPUs (Intel Xeon).", "Our DFT code, DD-RSH-CAM single point (8 atoms, 5×5×5 k-mesh): 43 s on 16 vCPUs (Intel Xeon).", "Our DFT code, DD-RSH-CAM's screened stand-in single point with band energies (8 atoms, 5×5×5 k-mesh, bands at 3 k-points): 54 s on 16 vCPUs (AMD EPYC).", "Our DFT code, r²SCAN single point (8 atoms, 75 k-points): 4 s on 4 vCPUs (AMD EPYC).", "Our DFT code, HSE06 single point with band energies (8 atoms, 5×5×5 k-mesh, bands at 3 k-points): 44 s on 16 vCPUs (AMD EPYC).", "Our DFT code, r²SCAN single point with band energies (8 atoms, 5×5×5 k-mesh, bands at 4 k-points): 4 s on 4 vCPUs (AMD EPYC).", "Our DFT code, r²SCAN DFPT Γ-point phonons, permittivity and Born charges with their ground state (8 atoms, 147 k-points, 9×9×9 k-mesh for the density and further k-points of its own for the field's response): 49 s on 16 vCPUs (AMD EPYC).", "pydefect, finite-size charge corrections, 12 runs: 2 to 4 s each on 4 vCPUs, summing to 27 s.", "Its runs, timed or not, include those on the perfect crystal, and the semilocal search for the defect's structures."]}}